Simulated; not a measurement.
{"formula": "Cu2InGaSe4", "space_group": "I-4", "property": "Seebeck coefficient against doping and temperature", "of": {"carriers": "holes"}, "method": {"name": "Boltzmann equation at a constant relaxation time, on r²SCAN's bands with spin–orbit coupling", "program": "The DFT code and BoltzTraP2 26.3.1", "known_error": "In our tests on 18 doped crystals with gaps under 1 eV in r²SCAN, it missed 76 measured coefficients by 24 μV/K in the median, and nine in ten by under 100."}, "notes": ["The undoped values hang on the gap, and the coefficient above all on the assumption that electrons and holes have the same relaxation time. At 300 K they hold only for a perfect crystal, since a real one's defects can outnumber so few carriers.", "Each mass is that of one parabolic band with as many holes and the same conductivity or Seebeck coefficient. Those are of the holes alone, and count the undoped crystal's own among them.", "The values without an axis are for grains of all orientations side by side.", "While one sign of carrier conducts, the coefficient depends on how the relaxation time changes with energy, and not on its length. The second set of values has scattering in proportion to the density of states, which in doped crystals missed measurements by more, nearly always falling short, and sometimes had the wrong sign.", "Doping only moves the Fermi level in the static crystal's bands, which is crude at 10²¹ per cm³. Phonon drag and polarons are left out, and whether the crystal can be so doped or so heated isn't calculated.", "The remaining notes are on the crystal's structure and ground state.", "r²SCAN puts Cu's and Ag's filled d levels too high, so such a compound's gap is typically 0.6 to 1.1 eV too narrow, and can close."], "caution": "Some of these results are doubtful; see the notes after them.", "values": {"net_doping_per_cm3": [1e+18, 1e+19, 1e+20, 1e+21], "seebeck_coefficient_microvolt_per_K": {"300 K": [538, 348, 178, 72], "600 K": [-96, 405, 284, 126], "900 K": [-113, 61, 327, 164]}, "seebeck_coefficient_with_scattering_by_density_of_states_microvolt_per_K": {"300 K": [132, 250, 100, 36], "600 K": [-223, -318, 109, 65], "900 K": [-120, -175, -211, 72]}, "seebeck_coefficient_by_axis_microvolt_per_K": {"a": {"300 K": [540, 350, 179, 73], "600 K": [-105, 403, 286, 127], "900 K": [-117, 51, 327, 164]}, "c": {"300 K": [534, 344, 177, 70], "600 K": [-79, 408, 282, 126], "900 K": [-103, 80, 328, 166]}}, "conductivity_over_relaxation_time_1e18_per_ohm_m_s": {"300 K": [0.031, 0.31, 3.0, 28], "600 K": [0.19, 0.31, 2.8, 26], "900 K": [1.0, 0.74, 2.6, 24]}, "conductivity_over_relaxation_time_by_axis_1e18_per_ohm_m_s": {"a": {"300 K": [0.03, 0.29, 2.8, 27], "600 K": [0.19, 0.3, 2.7, 26], "900 K": [1.0, 0.74, 2.6, 23]}, "c": {"300 K": [0.034, 0.34, 3.2, 29], "600 K": [0.18, 0.33, 3.0, 27], "900 K": [0.97, 0.73, 2.8, 25]}}, "undoped_seebeck_coefficient_microvolt_per_K": {"300 K": -387, "600 K": -182, "900 K": -123}, "undoped_seebeck_coefficient_with_scattering_by_density_of_states_microvolt_per_K": {"300 K": -411, "600 K": -180, "900 K": -113}, "undoped_seebeck_coefficient_by_axis_microvolt_per_K": {"a": {"300 K": -393, "600 K": -186, "900 K": -127}, "c": {"300 K": -376, "600 K": -174, "900 K": -115}}, "undoped_conductivity_over_relaxation_time_1e18_per_ohm_m_s": {"300 K": 0.0071, "600 K": 0.27, "900 K": 1.1}, "undoped_conductivity_over_relaxation_time_by_axis_1e18_per_ohm_m_s": {"a": {"300 K": 0.0072, "600 K": 0.28, "900 K": 1.1}, "c": {"300 K": 0.0069, "600 K": 0.26, "900 K": 1.0}}, "undoped_carriers_of_each_sign_per_cm3": {"300 K": 1.5e+16, "600 K": 7.7e+17, "900 K": 4e+18}, "fermi_level_below_the_valence_band_top_eV": {"300 K": [-0.09, -0.02, 0.05, 0.2], "600 K": [-0.23, -0.13, 0.0, 0.18], "900 K": [-0.32, -0.25, -0.08, 0.14]}, "conductivity_mass_in_electron_masses": {"300 K": [0.91, 0.91, 0.95, 1.0], "600 K": [0.99, 0.99, 1.0, 1.1], "900 K": [1.1, 1.1, 1.1, 1.2]}, "seebeck_mass_in_electron_masses": {"300 K": [1.5, 1.5, 1.7, 2.5], "600 K": [2.0, 2.0, 2.1, 2.4], "900 K": [2.2, 2.2, 2.2, 2.3]}, "highest_power_factor_over_relaxation_time_1e10_W_per_m_K2_s": {"300 K": 15, "600 K": 42, "900 K": 65}, "doping_at_that_power_factor_per_cm3": {"300 K": 7e+20, "600 K": 1e+21, "900 K": 1e+21}, "seebeck_coefficient_at_that_power_factor_microvolt_per_K": {"300 K": 84, "600 K": 128, "900 K": 164}, "with_a_coefficient_of_at_least_100_microvolt_per_K": {"highest_power_factor_over_relaxation_time_1e10_W_per_m_K2_s": {"300 K": 14}, "doping_at_that_power_factor_per_cm3": {"300 K": 5e+20}, "seebeck_coefficient_at_that_power_factor_microvolt_per_K": {"300 K": 100}}, "gap_of_these_bands_eV": 0.27}, "structure": {"cell": {"a": 5.702, "c": 11.402}, "sites": [["Cu", "2a", 0, 0, 0], ["Cu", "2c", 0, 0.5, 0.25], ["In", "2b", 0, 0, 0.5], ["Ga", "2d", 0, 0.5, 0.75], ["Se", "8g", 0.2337, 0.2356, 0.1309]], "relaxed_in": "r²SCAN", "starting_structure": "a calculated one from the Materials Project"}, "ground_state": {"method": "r²SCAN", "program": "dft", "energy_above_hull_meV_per_atom": 4, "magnetic_order": "none"}, "notes_on_the_results": {"notes": ["The undoped crystal's own electrons and holes change the coefficient by 10 μV/K or more up to 10¹⁹ per cm³ at 600 K and up to 10²⁰ at 900 K, and the second set's often at heavier doping and lower temperature too. Those values, of which some even have their sign reversed, hang on the gap, and on giving electrons and holes the same relaxation time. r²SCAN usually makes a gap too narrow. HSE06 gives these bands a gap of 1.03 eV.", "The bands have a gap of 0.27 eV, against a gap of 0.31 eV without spin–orbit coupling.", "Within 0.3 eV of their top, the valence bands have maxima at Γ (one valley), at Γ (one valley, 0.02 eV lower) and at Γ (one valley, 0.14 eV lower).", "The sums count the calculated bands' states within 1.2 eV of the band edges, with BoltzTraP2's limit on the Fermi function's argument (fd._FD_XMAX) set to 60. For the second set, our script finds the mean squared velocity at each energy in bins of 0.005 meV, on up to eight randomly shifted k-meshes.", "BoltzTraP2 interpolated the bands from 202 k-points that symmetry leaves distinct, and misses further points near the edges by about 1 meV. As a check, the sums were repeated with those further points in the interpolation, and on a coarser mesh of the interpolated bands, each time with other random shifts. That changes the given tables of Seebeck coefficients and conductivities by 1% or less, with a coefficient's size taken as at least 86 μV/K and at most 500.", "The highest power factor is sought among the dopings of 10¹⁷ to 10²¹ per cm³ that give the coefficient the carriers' own sign, and leave the Fermi level within 0.5 eV of the gap. At 900 K it is still rising at one of those limits. At 300 K its coefficient is under 100 μV/K in size, so the carriers' own conduction of heat would leave a poor thermoelectric."]}, "run_times": {"this_property": ["r²SCAN+SOC single point with band energies, 4 runs (8 atoms, 5×5×5 k-mesh): from 21 s (bands at 15 k-points) to 37 s (bands at 111 k-points) on 16 vCPUs (AMD EPYC), summing to 1.9 min.", "BoltzTraP2, band interpolation and Boltzmann transport, 3 runs (8 atoms, 12 bands): from 39 s to 63 s (both of those: 202 irreducible k-points) on 4 vCPUs (Intel Xeon), summing to 2.5 min.", "BoltzTraP2, band interpolation and search for valleys (8 atoms, 12 bands, 202 irreducible k-points): 12 s on 4 vCPUs (AMD EPYC).", "Together these used 40 vCPU-minutes."]}}